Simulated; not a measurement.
{"formula": "Na6Pb3P4S16", "space_group": "R3m", "property": "band gap under pressure", "method": {"name": "r²SCAN, from cells of slightly less and more volume with the shape and atoms relaxed, at 0 K", "program": "dft", "known_error": "In our tests of r²SCAN on nine mostly stiff crystals without moments, the gap's dE/d ln V was on average 1.0 eV from the measured one and its dE/dP 7 meV per GPa, though a soft crystal's error per GPa can be many times that."}, "notes": ["The slopes leave out spin–orbit coupling, which can change them.", "The remaining notes are on the crystal's structure and ground state.", "The gap in r²SCAN is typically 20 to 30% too narrow, by our tests.", "With spin–orbit coupling a gap in r²SCAN is usually too narrow, so it needn't be nearer the real one than the gap without."], "caution": "Some of these results are doubtful; see the notes after them.", "structure": {"cell": {"a": 19.495, "c": 6.202}, "sites": [["Na", "18c", 0.0207, 0.2365, 0], ["Pb", "9b", 0.2448, 0.7552, 0.1314], ["P", "3a", 0, 0, 0.7834], ["P", "9b", 0.1581, 0.8419, 0.4397], ["S", "3a", 0, 0, 0.4536], ["S", "9b", 0.0991, 0.9009, 0.3648], ["S", "9b", 0.169, 0.831, 0.7642], ["S", "9b", 0.2755, 0.7245, 0.5563], ["S", "18c", 0.0973, 0.3661, 0.3007]], "relaxed_in": "r²SCAN", "starting_structure": "a measured one from the Crystallography Open Database"}, "values": {"gap_slope_with_pressure_meV_per_GPa": -39.2, "gap_slope_with_log_volume_eV": 0.97, "least_direct_gap_slope_with_log_volume_eV": 0.83, "hydrostatic_bulk_modulus_GPa": 24.7}, "ground_state": {"method": "r²SCAN", "program": "dft", "energy_above_hull_meV_per_atom": 0, "band_gap_eV": 2.69, "band_gap_with_spin_orbit_eV": 2.33, "magnetic_order": "none"}, "notes_on_the_results": {"notes": ["With 2% less and more volume (steps of 0.02 in ln V), and the shape and atoms relaxed, the pressure changes by +0.53 and −0.46 GPa, which is a bulk modulus of 24.7 GPa. Each 1% of volume changes a by 0.30% and c by 0.40%.", "The r²SCAN gap changes by −18 meV when squeezed and by +21 meV when stretched, so dE/d ln V is 0.97 eV and dE/dP is −39.2 meV per GPa.", "The least direct gap changes by −15 meV when squeezed and by +18 meV when stretched, so its dE/d ln V is 0.83 eV and its dE/dP is −33.5 meV per GPa.", "A slope of under 1 eV in the volume is within the method's error, so even its sign is unsure."]}, "run_times": {"this_property": ["r²SCAN relaxation in a fixed cell, 5 runs (29 atoms, 56 k-points): from 23 s (1 step) to 53 s (6 steps) on 16 vCPUs (AMD EPYC), summing to 3.5 min.", "r²SCAN single point with band energies, 3 runs (29 atoms, 16 k-points): from 14 s (bands at 11 k-points) to 23 s (bands at 30 k-points) on 16 vCPUs (AMD EPYC), summing to 56 s.", "Together these used 71 vCPU-minutes."]}}